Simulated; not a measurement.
{"formula": "ScBr4", "space_group": "C2/m", "property": "band gap", "method": {"name": "HSE06, without phonons or spin–orbit coupling, but for the values that name the coupling", "program": "dft", "known_error": "In our tests on 150 semiconductors to which it gave 1 to 4 eV, HSE06 missed the measured gap by 0.3 eV on average, and was up to about 1 eV too narrow in ionic ones."}, "notes": ["HSE06's band edges were sought on its k-mesh, at points where the ground state's bands lie at or near their edges, and where its own levels pointed to a narrower gap. So a place that symmetry doesn't fix is usually taken from those bands, and is only rough.", "In our tests on 16 gaps under 4 eV, HSE06 with the coupling was 0.2 eV narrower than measured on average, and it can be 1 eV narrower in an ionic crystal.", "Coordinates of k are in the reciprocal axes of the conventional cell."], "values": {"band_gap_eV": 3.08, "gap_type": "direct", "valence_top_at": "near k = (0.49, 0, 0.01)", "conduction_bottom_at": "near k = (0.49, 0, 0.01)", "least_direct_gap_eV": 3.08, "band_gap_with_spin_orbit_eV": 3.0}, "structure": {"cell": {"a": 6.688, "b": 11.533, "c": 9.424, "beta": 100.59}, "sites": [["Sc", "4g", 0, 0.1681, 0], ["Br", "4i", 0.1045, 0, 0.8364], ["Br", "4i", 0.338, 0, 0.5238], ["Br", "8j", 0.1353, 0.3231, 0.8344]], "relaxed_in": "r²SCAN+rVV10", "starting_structure": "a calculated one from the Open Quantum Materials Database"}, "ground_state": {"method": "r²SCAN+rVV10", "program": "dft", "energy_above_hull_meV_per_atom": 54, "band_gap_eV": 2.07, "magnetic_order": "none"}, "notes_on_the_results": {"notes": ["The conduction bands are as low at the zone-boundary point k = (0.5, 0.5, 0), to within 0.01 eV.", "The gap with spin–orbit coupling is HSE06's, less the 0.08 eV that the coupling takes from the gap in r²SCAN on this structure."]}, "run_times": {"this_property": ["HSE06 single point with band energies (10 atoms, 24 k-points, bands at 4 k-points): 17 s on 16 vCPUs (Intel Xeon).", "r²SCAN single point, 2 runs (10 atoms): 8 s (24 k-points) and 23 s (135 k-points) on 4 vCPUs (Intel Xeon).", "r²SCAN single point with band energies (10 atoms, 24 k-points, bands at 64 k-points): 9 s on 16 vCPUs (Intel Xeon).", "r²SCAN single point with band energies (10 atoms, 24 k-points, bands at 12 k-points): 13 s on 4 vCPUs (Intel Xeon).", "r²SCAN+SOC single point with band energies (10 atoms, 24 k-points, with a search for the band edges over many further k-points): 10 min on 16 vCPUs (Intel Xeon).", "Together these used 2.9 vCPU-hours.", "Of these, the runs added for a study of the band edges with spin–orbit coupling (methods run: r²SCAN, r²SCAN+SOC) used 2.9 vCPU-hours.", "A calculation may also rest on runs that weren't added for it."]}}